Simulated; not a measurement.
{"formula": "La3Au", "space_group": "Pnma", "property": "Mössbauer parameters", "of": {"nucleus": "197Au"}, "method": {"name": "r²SCAN", "program": "dft", "known_error": "Those of linear gold(I) were 11 to 38% too small, and those of square-planar gold(III) up to 1.9 mm/s off, most of all where the measured one is near zero. These runs use the DFT code's usual PAW data, as the ground state did."}, "notes": ["The hyperfine field rests on the calculated magnetic order, leaves out its orbital and dipolar parts, which can be as large, and isn't given as a value. It has hardly been tested at this nucleus, and may be several times off.", "Spin–orbit coupling is left out, which can move the gradients at and beside Au. In our tests it moved some heavy elements' by next to nothing, and Bi's in Bi₂Se₃ by over half.", "The gradients are those of the magnetic state, whose order, uneven filling of the orbitals or slight distortion can give a site a gradient or an asymmetry that the structure's symmetry forbids.", "The line was fitted to shifts from −1.47 to +2.45 mm/s, so one outside that range may be further off."], "caution": "The crystal's structure or ground state is in some doubt; see the notes after the results.", "structure": {"cell": {"a": 7.386, "b": 10.58, "c": 6.918}, "sites": [["La", "4c", 0.0168, 0.25, 0.1409], ["La", "8d", 0.185, 0.0582, 0.6751], ["Au", "4c", 0.3882, 0.25, 0.9307]], "relaxed_in": "r²SCAN", "starting_structure": "a calculated one from the Alexandria database"}, "values": {"sites": {"Au": {"isomer_shift_mm_per_s": null, "quadrupole_splitting_mm_per_s": 3.16, "Vzz_1e21_V_per_m2": 29.8, "asymmetry": 0.06, "Vzz_axis": "at 52° to its shortest bond (to La)", "contact_hyperfine_field_T": null}}}, "ground_state": {"method": "r²SCAN", "program": "dft", "energy_above_hull_meV_per_atom": null, "magnetic_order": "ferromagnetic", "kind_of_order_is_decided_in_this_method": false}, "notes_on_the_results": {"notes": ["The parameters are for atoms at rest. Velocities are for the γ ray of 77.3 keV. The splitting has the sign of eQVzz, for the ground level's tabulated quadrupole moment Q of +547 mb (Stone, IAEA, INDC(NDS)-0833, 2021).", "At Au the isomer shift comes out as +7.61 mm/s.", "At Au the calculation gives a contact hyperfine field of +11.7 T, counted as positive along the crystal's net spin moment.", "By Löwdin's projections in the DFT code, Au's d orbitals hold 9.51 electrons, and dxy + dx²−y² − (dxz + dyz)/2 − dz² is 0.00, with z along the axis of Vzz. These counts move charge from anions to cations, so they compare only between sites with like neighbours, and to about 0.03 electron. A positive imbalance makes Vzz more positive, but uneven p orbitals, which aren't counted, often outweigh it.", "The isomer shift is against a source in Pt, from the density at the nucleus by a straight line that is fitted to the measured shifts of 12 sites. It misses those by nearly a fifth of their range, so the shift isn't given as a value.", "The remaining notes are on the crystal's structure and ground state.", "The magnetic order is undecided, since the lowest states are too close to rank with confidence. DFT often gives a metal weak moments that the real one lacks, so this one's may not be real.", "We don't give the energy above the hull, which is in doubt."]}, "run_times": {"this_property": ["r²SCAN single point with electric field gradients (16 atoms, 350 k-points, spin-polarised): 12 min on 16 vCPUs (Intel Xeon).", "r²SCAN single point with electric field gradients on a coarser k-mesh as a check (16 atoms, 180 k-points, spin-polarised): 1.8 min on 16 vCPUs (Intel Xeon).", "r²SCAN single point, 2 runs (16 atoms, 180 k-points, spin-polarised): 2.6 to 3.3 min each on 16 vCPUs (Intel Xeon).", "Together these used 5.3 vCPU-hours."]}}